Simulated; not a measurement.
{"formula": "TiS", "space_group": "P6_3/mmc", "property": "shifts of the vibrations at Γ with pressure", "method": {"name": "harmonic modes at Γ, from force constants by perturbation theory in r²SCAN, in cells with 2% less and more volume, with the shape and atoms relaxed", "program": "The DFT code, with our own scripts for the modes and their slopes", "known_error": "In our only test on a metal, Sb, the slope was nearly twice the measured one, while in 14 insulators without moments, half of 62 measured slopes, all under 10 cm⁻¹ per GPa, were met within 0.4."}, "notes": ["A Grüneisen parameter is −d ln ν/d ln V, and a slope is that times the frequency over the bulk modulus, both at zero pressure and 0 K.", "In our tests on 20 non-magnetic metals in r²SCAN, 1.5 times the k-points along each axis changed the highest line's Grüneisen parameter by 3% or less in 18, and by 10 and 14% in the other two.", "In our tests, two codes' Grüneisen parameters differed by up to 0.15 for lines above 170 cm⁻¹, and mostly by up to 0.4 for those from 90 to 150, and none under 90 was compared.", "The k-points can move a metal's low modes far: in our tests a denser mesh raised one by half in one metal, and made a large imaginary one real in another.", "The remaining notes are on the crystal's structure and ground state.", "A real form can lie above another if it is made at high pressure or temperature. DFT can also misrank two forms, as r²SCAN puts rutile above anatase, and hcp Co above bcc."], "caution": "Some of these results are doubtful; see the notes after them.", "values": {"highest_mode_slope_cm-1_per_GPa": 4.0, "highest_mode_gruneisen_parameter": 1.65, "least_gruneisen_parameter_of_modes_from_50_cm-1": 1.39, "modes": [{"frequency_cm-1": 244, "symmetry": "E2u", "allowed_in": "neither Raman nor infrared", "gruneisen_parameter": 1.64, "slope_cm-1_per_GPa": 2.8, "kinetic_energy_and_motion": "Ti 100%"}, {"frequency_cm-1": 282, "symmetry": "E2g", "allowed_in": "Raman", "gruneisen_parameter": 1.39, "slope_cm-1_per_GPa": 2.8, "kinetic_energy_and_motion": "S 100%"}, {"frequency_cm-1": 285, "symmetry": "B2u", "allowed_in": "neither Raman nor infrared", "gruneisen_parameter": 1.69, "slope_cm-1_per_GPa": 3.4, "kinetic_energy_and_motion": "Ti 100%"}, {"frequency_cm-1": 304, "symmetry": "E1u", "allowed_in": "infrared", "gruneisen_parameter": 1.74, "slope_cm-1_per_GPa": 3.7, "kinetic_energy_and_motion": "S 60%, Ti 40%; stretches Ti–S"}, {"frequency_cm-1": 308, "symmetry": "A2u", "allowed_in": "infrared", "gruneisen_parameter": 2.56, "slope_cm-1_per_GPa": 5.5, "kinetic_energy_and_motion": "S 60%, Ti 40%; stretches Ti–S"}, {"frequency_cm-1": 346, "symmetry": "B1g", "allowed_in": "neither Raman nor infrared", "gruneisen_parameter": 1.65, "slope_cm-1_per_GPa": 4.0, "kinetic_energy_and_motion": "S 100%"}], "bulk_modulus_GPa": 142, "percent_change_of_axes_for_1_percent_of_volume": {"a": 0.41, "c": 0.18}}, "structure": {"cell": {"a": 3.266, "c": 6.418}, "sites": [["Ti", "2a", 0, 0, 0], ["S", "2c", "1/3", "2/3", 0.25]], "relaxed_in": "r²SCAN", "starting_structure": "a measured one from the Crystallography Open Database"}, "ground_state": {"method": "r²SCAN", "program": "dft", "energy_above_hull_meV_per_atom": 65, "magnetic_order": "none"}, "notes_on_the_results": {"notes": ["If it's really a metal, free electrons largely hide the infrared lines.", "A separate calculation of its harmonic spectrum, by frozen waves, found no imaginary mode at its own wavevectors.", "The remaining notes are on the crystal's structure and ground state.", "The crystal lies 65 meV per atom above another structure of this formula, one from the Materials Project in space group P-6m2."]}, "run_times": {"this_property": ["r²SCAN relaxation in a fixed cell, 5 runs (4 atoms, 4,400 k-points, 1 step): 5 to 9 s each on 16 vCPUs (AMD EPYC), summing to 33 s.", "r²SCAN DFPT Γ-point phonons with their ground state, 3 runs (4 atoms, 4,000 k-points): 76 s to 2.0 min each on 16 vCPUs (AMD EPYC), summing to 5.0 min.", "Together these used 89 vCPU-minutes."]}}